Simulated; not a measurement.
{"formula": "SrHfV2O8", "space_group": "C2/m", "property": "Seebeck coefficient against doping and temperature", "of": {"carriers": "holes"}, "method": {"name": "Boltzmann equation at a constant relaxation time, on HSE06's bands with spin–orbit coupling, as our own script fitted them to its levels and r²SCAN's", "program": "The DFT code and BoltzTraP2 26.3.1", "known_error": "In our only tests with gaps over 1 eV in r²SCAN, on three oxides and TiCoSb, whose gaps reach 2.2 eV, it fell short of all 14 measured coefficients, typically by a third."}, "notes": ["BoltzTraP2 interpolated the bands from 157 k-points that symmetry leaves distinct, and misses further points near the edges by about 1 meV.", "Each mass is that of one parabolic band with as many holes and the same conductivity or Seebeck coefficient.", "The values without an axis are for grains of all orientations side by side. In so low a symmetry the axes are the conductivity's principal ones, which are found anew at each doping and temperature.", "While one sign of carrier conducts, the coefficient depends on how the relaxation time changes with energy, and not on its length. The second set of values has scattering in proportion to the density of states, which in doped crystals missed measurements by more, nearly always falling short, and sometimes had the wrong sign.", "Doping only moves the Fermi level in the static crystal's bands, which is crude at 10²¹ per cm³. Phonon drag and polarons are left out, and whether the crystal can be so doped or so heated isn't calculated.", "The remaining notes are on the crystal's structure and ground state.", "In our tests on thirteen oxides of pentavalent V, the gap in r²SCAN was from 13% narrower than the measured one to 30% wider, and more often wider."], "values": {"net_doping_per_cm3": [1e+18, 1e+19, 1e+20, 1e+21], "seebeck_coefficient_microvolt_per_K": {"300 K": [629, 432, 239, 92], "600 K": [730, 531, 336, 158], "900 K": [782, 584, 386, 196]}, "seebeck_coefficient_with_scattering_by_density_of_states_microvolt_per_K": {"300 K": [575, 378, 187, 37], "600 K": [662, 463, 267, 92], "900 K": [716, 518, 320, 133]}, "seebeck_coefficient_by_axis_microvolt_per_K": {"best conducting": {"300 K": [632, 434, 242, 97], "600 K": [734, 536, 340, 161], "900 K": [784, 586, 388, 197]}, "second": {"300 K": [620, 422, 229, 82], "600 K": [719, 521, 325, 152], "900 K": [777, 578, 381, 194]}, "third": {"300 K": [642, 444, 249, 87], "600 K": [728, 530, 333, 148], "900 K": [781, 583, 385, 196]}}, "conductivity_over_relaxation_time_1e18_per_ohm_m_s": {"300 K": [0.012, 0.12, 1.2, 11], "600 K": [0.011, 0.11, 1.1, 9.6], "900 K": [0.0088, 0.088, 0.87, 8.0]}, "conductivity_over_relaxation_time_by_axis_1e18_per_ohm_m_s": {"best conducting": {"300 K": [0.023, 0.23, 2.3, 21], "600 K": [0.021, 0.21, 2.0, 19], "900 K": [0.017, 0.17, 1.7, 16]}, "second": {"300 K": [0.011, 0.11, 1.1, 8.3], "600 K": [0.0086, 0.086, 0.84, 7.3], "900 K": [0.0068, 0.068, 0.67, 6.0]}, "third": {"300 K": [0.0034, 0.034, 0.35, 3.3], "600 K": [0.0031, 0.031, 0.31, 2.7], "900 K": [0.0025, 0.025, 0.25, 2.2]}}, "fermi_level_below_the_valence_band_top_eV": {"300 K": [-0.13, -0.07, 0.0, 0.11], "600 K": [-0.31, -0.19, -0.07, 0.08], "900 K": [-0.53, -0.35, -0.17, 0.03]}, "conductivity_mass_in_electron_masses": {"300 K": [2.3, 2.3, 2.3, 2.6], "600 K": [2.6, 2.6, 2.7, 2.9], "900 K": [3.2, 3.2, 3.2, 3.5]}, "seebeck_mass_in_electron_masses": {"300 K": [2.9, 2.9, 2.9, 3.3], "600 K": [3.1, 3.1, 3.1, 3.3], "900 K": [3.1, 3.1, 3.1, 3.1]}, "highest_power_factor_over_relaxation_time_1e10_W_per_m_K2_s": {"300 K": 9.2, "600 K": 24, "900 K": 31}, "doping_at_that_power_factor_per_cm3": {"300 K": 1e+21, "600 K": 1e+21, "900 K": 1e+21}, "seebeck_coefficient_at_that_power_factor_microvolt_per_K": {"300 K": 92, "600 K": 158, "900 K": 196}, "with_a_coefficient_of_at_least_100_microvolt_per_K": {"highest_power_factor_over_relaxation_time_1e10_W_per_m_K2_s": {"300 K": 9.1}, "doping_at_that_power_factor_per_cm3": {"300 K": 8e+20}, "seebeck_coefficient_at_that_power_factor_microvolt_per_K": {"300 K": 100}}, "gap_of_these_bands_eV": 4.61}, "structure": {"cell": {"a": 8.736, "b": 5.731, "c": 7.344, "beta": 91.18}, "sites": [["Sr", "2a", 0, 0, 0], ["Hf", "2c", 0, 0, 0.5], ["V", "4i", 0.366, 0, 0.7265], ["O", "4i", 0.2307, 0, 0.5578], ["O", "4i", 0.2875, 0, 0.9281], ["O", "8j", 0.025, 0.2449, 0.293]], "relaxed_in": "r²SCAN", "starting_structure": "a calculated one, made by putting other elements into a structure from the Materials Project or the Crystallography Open Database and relaxing it with the learned potential PET-OMat"}, "ground_state": {"method": "r²SCAN", "program": "dft", "energy_above_hull_meV_per_atom": 1, "magnetic_order": "none"}, "notes_on_the_results": {"notes": ["The bands are r²SCAN's, corrected by a fit to HSE06's own levels at 41 k-points. Near the edges the fit misses a point that is left out of it by about 2 meV, on average.", "The bands have a gap of 4.61 eV, against a gap of 3.47 eV in r²SCAN with spin–orbit coupling.", "Within 0.3 eV of their top, the valence bands have maxima at the zone-boundary point k = (0, 0, 0.5) (one valley) and at Γ (one valley, 0.14 eV lower). Here k is in the reciprocal axes of the conventional cell. Valleys with a barrier of under 15 meV between them count as one.", "The highest power factor is sought among the dopings of 10¹⁷ to 10²¹ per cm³ that give the coefficient the carriers' own sign, and leave the Fermi level within 0.5 eV of the gap. At 300, 600 and 900 K it is still rising at one of those limits. At 300 K its coefficient is under 100 μV/K in size, so the carriers' own conduction of heat would leave a poor thermoelectric."]}, "run_times": {"this_property": ["r²SCAN+SOC single point with band energies, 4 runs (12 atoms, 48 k-points): from 8 s (bands at 7 k-points) to 25 s (bands at 72 k-points) on 16 vCPUs, summing to 63 s.", "Gaussian-process model of a hybrid's correction to the bands, 3 runs: 2 s each on 4 vCPUs (AMD EPYC), summing to 6 s.", "HSE06+SOC single point with band energies, 2 runs (12 atoms, 24 k-points, light settings): 74 s (bands at 18 k-points) and 1.9 min (bands at 12 k-points) on 16 vCPUs (Intel Xeon).", "BoltzTraP2, band interpolation and Boltzmann transport (12 atoms, 12 bands, 157 irreducible k-points): 6 s on 4 vCPUs (Intel Xeon).", "BoltzTraP2, band interpolation and search for valleys (12 atoms, 12 bands, 157 irreducible k-points): 2 s on 4 vCPUs (Intel Xeon).", "Together these used 68 vCPU-minutes."]}}